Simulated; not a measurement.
{"step": "cyclo[C(CH2CH3)CH2CH2CH2CH]* → cyclo[C(CH2CH3)CH2CH2CHCH]* + H*", "face": "IrSi(011)", "about": "Part of a network of reactions for the thermal atomic layer deposition of IrSi on itself. The slab was cut from the crystal at rev-vdW-DF2's lattice (a = 5.556, b = 3.295, c = 6.265 Å), and is 7.4 Å thick, with its lowest 50% of atoms held and Si outermost. In rev-vdW-DF2 it had the lowest surface energy, by only 1 to 3%, of 38 endings of 9 low-index faces that aren't polar, each in its smallest cell, at chemical potentials midway between those of the film's equilibria with its two neighbouring solids. In rev-vdW-DF2's tests of this slab with Cl, CO and an adatom, a finer k-mesh than the energies' moved an energy of adsorption by up to 0.03 eV (1.6%), and more held layers by 0.07 eV (4.1%), where the percentages are of those energies' mean size.", "method": "Plane-wave PAW DFT in our DFT code. rev-vdW-DF2 made the structures and vibrations, from starts that learned potentials proposed, and r²SCAN+rVV10, optB88-vdW and RPBE are single points on those structures. optB88-vdW is close kin to rev-vdW-DF2, so their agreement shows little, and RPBE has no dispersion, so it binds large fragments too weakly. A star marks what is adsorbed. Each fragment is alone in its cell on a clean face, where a film that grows is crowded and rough. Energies are electronic, with no zero-point energy unless they say so. The slab is Ir48Si48, with its lowest 48 atoms held, in a cell of 1.57 nm² by 25 Å, with a dipole correction. Its k-mesh is 2×2 shifted for structures and 2×2 shifted for energies, which are extrapolated from a Gaussian smearing of 0.2 eV. Each energy had a search for lower electronic states. rev-vdW-DF2's also tested for a magnet, and the other methods have spin only where it found one. Wavenumbers are with the slab held still, so by the reduced mass the stretch of a bond to one of its atoms is too low, by up to about half where that atom is much the lighter. Reactants and products are each at their lowest found, and apart, from runs that aren't among those timed here. Free molecules and solids were relaxed in rev-vdW-DF2 too, in cells and meshes of their own, and each method has one cutoff for them and the slab. Atoms count as bonded within 1.22 times the sum of their covalent radii plus 0.1 Å, and hollows of different stacking aren't told apart.", "search": "The learned potential PET-MAD began 18 scans and 40 guesses with the bonds half made, and refined the lowest, which it also tried at 24 other places. Another learned potential climbed from 32 copies of the lowest tops. DFT tried 4 of the lowest paths, and a lower one may exist. Moves between sites and conformers are taken to be faster than the step. One calculator jumped between all these structures, which is the likely cause of any warning on its trajectory's energy.", "known_errors": ["Against 15 barriers of small molecules on Ru, Rh, Ir and NiAl, derived from measurements (three are those of functionals that match molecular beams, one of them RPBE), the mean absolute error was 0.41 eV (46% of the mean size) in rev-vdW-DF2, 0.50 (55%) in r²SCAN+rVV10, 0.35 (39%) in optB88-vdW and 0.16 (18%) in RPBE. On average rev-vdW-DF2 put the 7 from the gas 0.56 eV (77%) too low, the 5 splittings on the surface 0.29 eV (31%) too low and the 3 recombinations 0.28 eV (22%) too high. In rev-vdW-DF2, 29 differences between them of over 0.2 eV (0.87 on average) were 58% off, and 86% had the right sign. So rev-vdW-DF2 missed our pass mark (0.2 eV and 25%, with differences under 50% off and 85% right in sign). RPBE met it. Trends between faces are barely tested. No measured case had a halogen, a precursor or a large ligand, or was on Mo or a silicide.", "A random 162 steps were searched again on PET-MAD alone, about three times as hard and from another seed. In rev-vdW-DF2 its top was over 0.1 eV lower (about 14% of a typical barrier) in 24, and that much higher in 11. Only 10 of the lower ones were converged saddles that lead to the products, and those were at most 0.5 eV lower.", "As a test of the program alone, VASP made r²SCAN+rVV10 single points on the same structures for 1099 steps of smaller fragments without spin. Its barriers differed from our DFT code's by a mean 0.004 eV (0.6% of their mean size), and by at most 0.03."], "outcome": "The top is a saddle that was converged on DFT's forces, with a negative curvature along its mode. DFT relaxations from its two sides gave the structures before and after it. Those could stop at 0.05 eV/Å, so either may be a shelf and no true minimum.", "top_above_the_reactants_eV": {"rev-vdW-DF2": 0.72, "r²SCAN+rVV10": 0.76, "optB88-vdW": 0.8, "RPBE": 0.79, "range": "0.08 eV, 10% of their mean size (0.08 eV without RPBE)"}, "top_above_the_free_molecule_eV": {"rev-vdW-DF2": -0.52, "r²SCAN+rVV10": -0.7, "optB88-vdW": -0.5, "RPBE": 0.93, "range": "1.63 eV, 246% of their mean size (0.20 eV without RPBE)", "signs": "differ, but only by RPBE's"}, "reaction_energy_eV": {"rev-vdW-DF2": -0.28, "r²SCAN+rVV10": -0.51, "optB88-vdW": -0.08, "RPBE": -0.14, "range": "0.43 eV, 170% of their mean size (0.43 eV without RPBE)", "signs": "agree"}, "rates": {"about": "By transition-state theory, at kT/h over the highest in free energy of the top and the two sides, with no tunnelling, diffusion or count of equivalent paths. Where two fragments meet, a constant is per site, and is to be multiplied by both coverages. The adsorbate's atoms vibrate harmonically on a rigid slab, with imaginary modes and those under 50 cm⁻¹ raised to that, which understates the entropy of what is loosely bound.", "°C": [200, 300, 400], "forward": {"rev-vdW-DF2_zero_point_change_to_the_top_eV": -0.17, "rev-vdW-DF2_prefactor_over_the_top_at_300_°C_per_s": "1.1e+13", "log10_rate_constant_per_s": {"rev-vdW-DF2": [7.1, 8.2, 9.0], "r²SCAN+rVV10": [6.7, 7.9, 8.7], "optB88-vdW": [6.2, 7.5, 8.4], "RPBE": [6.3, 7.6, 8.5], "range": [0.9, 0.7, 0.6], "range_without_RPBE": [0.9, 0.7, 0.6]}}, "backward": {"rev-vdW-DF2_zero_point_change_to_the_top_eV": -0.05, "rev-vdW-DF2_prefactor_over_the_top_at_300_°C_per_s": "2.3e+13", "log10_rate_constant_per_s": {"rev-vdW-DF2": [3.2, 5.0, 6.3], "r²SCAN+rVV10": [0.3, 2.6, 4.3], "optB88-vdW": [4.4, 6.0, 7.2], "RPBE": [3.9, 5.6, 6.8], "range": [4.1, 3.4, 2.9], "range_without_RPBE": [4.1, 3.4, 2.9]}}, "from_the_gas": {"about": "Of an ideal gas that is trapped at every collision, and then either leaves or takes this step, on 15 sites a nm².", "collisions_per_site_and_s_at_10_Pa": [8200.0, 7500.0, 6900.0], "log10_chance_per_collision": {"rev-vdW-DF2": [0.0, -0.3, -0.7], "r²SCAN+rVV10": [0.0, 0.0, -0.1], "optB88-vdW": [0.0, -0.3, -0.8], "RPBE": [-14.3, -12.7, -11.5], "range": [14.3, 12.7, 11.4], "range_without_RPBE": [0.0, 0.3, 0.7]}}}, "in_rev-vdW-DF2": {"apart": {"cyclo[C(CH2CH3)CH2CH2CH2CH]*": "C to 1 Si (×2)", "cyclo[C(CH2CH3)CH2CH2CHCH]*": "C to 1 Si (×2); C to 1 Ir", "H*": "H to 1 Ir"}, "along_the_path": {"before": {"eV_against_the_top_on_the_structures_mesh": -0.44, "parting_C11–H12_Å": 1.1, "bonded": "no bond to the slab"}, "top": {"eV_against_the_top_on_the_structures_mesh": 0.0, "parting_C11–H12_Å": 1.34, "bonded": "C to 1 Si; H to 1 Ir"}, "after": {"eV_against_the_top_on_the_structures_mesh": -0.48, "parting_C11–H12_Å": 2.45, "bonded": "C to 1 Si; H to 1 Ir"}}, "at_the_top": {"bonds_to_the_slab_Å": {"C8–Si(s)": [2.15], "H12–Ir(s)": [1.86]}, "own_bonds_Å": {"C1–C5": 1.52, "C5–C8": 1.53, "C8–C9": 1.43, "C9–C11": 1.41, "C11–H12": 1.34, "C11–C14": 1.52, "C8–C17": 1.55, "C14–C17": 1.55}, "bader_charge_e": -0.16, "bader_charges_e": {"C1": 0.01, "C5": 0.05, "C8": -0.34, "C9": -0.03, "C11": -0.06, "C14": 0.04, "C17": 0.03}, "work_function_eV": {"clean": 4.95, "with_it": 4.31}, "d_band_centre_of_the_bonded_atoms_when_clean_eV": -2.08, "largest_move_of_a_slab_atom_Å": 0.23, "wavenumbers_cm-1": "523i 50 64 90 135 187 198 214 239 251 289 396 435 474 598 704 751 767 813 843 871 908 948 972 1000 1008 1032 1066 1067 1116 1124 1184 1188 1215 1242 1248 1266 1310 1354 1368 1408 1421 1424 1435 1440 1466 2780 2854 2897 2904 2926 2948 2966 2973 3009 3055 3083", "structure_Å": "C1 0.00 0.00 2.84; H2 0.84 -0.16 3.54; H3 -0.80 -0.70 3.12; H4 0.35 -0.29 1.83; C5 -0.49 1.44 2.88; H6 -0.72 1.72 3.92; H7 -1.45 1.54 2.33; C8 0.51 2.48 2.36; C9 1.91 2.25 2.47; H10 2.38 1.27 2.36; C11 2.63 3.47 2.40; H12 2.66 3.61 1.07; H13 3.70 3.51 2.62; C14 1.69 4.57 2.88; H15 1.96 4.91 3.89; H16 1.77 5.48 2.24; C17 0.28 3.94 2.81; H18 -0.20 3.93 3.80; H19 -0.40 4.50 2.14; Si(s) 0.35 2.52 0.21; Ir(s) 2.28 3.75 -0.75"}}, "notes": ["In RPBE the reactant lies above the free molecule at this structure, so that method's rates here mean little.", "No barrier was sought between the gas and its adsorbed state."], "run_times": ["a search for a fragment's poses with the learned potential PET-MAD (115 atoms): 642 s on 16 vCPUs (AMD EPYC).", "a search for a step's saddles with the learned potential PET-MAD (115 atoms): 565 s on 16 vCPUs (Intel Xeon).", "rev-vdW-DF2 search for a saddle and its ends in our DFT code, with the learned potential PET-MAD choosing the steps, 2 runs (115 atoms): 480 to 1,941 s each on 16 vCPUs (AMD EPYC, Intel Xeon).", "rev-vdW-DF2 relaxation of a slab in our DFT code (96 atoms): 55 s on 16 vCPUs (AMD EPYC).", "rev-vdW-DF2 single point on a slab in our DFT code, with a search for lower electronic states, 3 runs (96 to 115 atoms): 29 to 1,060 s each on 16 vCPUs (AMD EPYC, Intel Xeon).", "r²SCAN+rVV10 single point on a slab in our DFT code, with a search for lower electronic states, 2 runs (96 to 115 atoms): 116 to 298 s each on 16 vCPUs (AMD EPYC, Intel Xeon).", "optB88-vdW single point on a slab in our DFT code, with a search for lower electronic states, 2 runs (96 to 115 atoms): 31 to 111 s each on 16 vCPUs (AMD EPYC, Intel Xeon).", "RPBE single point on a slab in our DFT code, with a search for lower electronic states, 2 runs (96 to 115 atoms): 21 to 92 s each on 16 vCPUs (AMD EPYC, Intel Xeon).", "searches for saddles and their ends with a learned potential, and not DFT (115 atoms): 19 s on one shared H100.", "rev-vdW-DF2 force constants of an adsorbate by finite differences in our DFT code, 4 runs (115 atoms): 489 to 1,340 s each on 16 vCPUs (AMD EPYC, Intel Xeon)."]}